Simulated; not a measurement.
{"formula": "SrCaPd2Zn", "space_group": "Imm2", "property": "surface energy and work function", "of": {"face": "(1 0 1)", "terminations": ["half a plane of Zn, with Ca at 0.76 Å beneath it as cut", "half a plane of Zn, with Sr at 0.77 Å beneath it as cut"]}, "method": {"name": "r²SCAN on a slab", "program": "dft", "known_error": "In our r²SCAN tests, work functions were 0.2 eV too low on average and up to 0.7 (37 faces of 16 crystals), and five elements' mean surface energies within 21% of measurement; compounds' are untested."}, "notes": ["The surface stress is rough: in our test on one face of a metal, it went from 0.8 to 1.9 N/m with the mesh and the thickness.", "The cut leaves half of one plane on each side, and a face that ends in a whole plane can have very different values.", "The slab's two sides differ, so its energy and stress are their means, and any pair of numbers is in the order of the terminations.", "The slab is bare and stoichiometric. A learned potential (PET-OMat) chose its cut and starting positions, from which r²SCAN relaxed it, with its middle held. A reconstruction may have been missed, and no other thickness was tried."], "structure": {"cell": {"a": 4.316, "b": 5.781, "c": 9.06}, "sites": [["Sr", "2a", 0, 0, 0], ["Ca", "2a", 0, 0, 0.3932], ["Pd", "4d", 0, 0.2513, 0.6985], ["Zn", "2b", 0, 0.5, 0.1973]], "relaxed_in": "r²SCAN", "starting_structure": "a calculated one from the Open Quantum Materials Database", "slab": {"atoms": 40, "thickness_A": 15.6, "surface_cell": {"a": 5.78, "b": 10.04, "gamma": 90.0}}}, "values": {"mean_surface_energy_J_per_m2": 0.88, "work_function_eV": [2.88, 2.56], "mean_tensile_surface_stress_averaged_over_directions_N_per_m": 1.2, "outer_atoms_move_out_from_slab_middle_A": [{"Zn": -0.27}, {"Zn": -0.28}]}, "ground_state": {"method": "r²SCAN", "program": "dft", "energy_above_hull_meV_per_atom": 8, "magnetic_order": "none"}, "notes_on_the_results": {"notes": ["The cut breaks 10.3 Sr–Ca (3.56 to 3.73 Å), 6.9 Ca–Pd (3.14 Å), 6.9 Ca–Zn (3.39 to 3.50 Å), 6.9 Pd–Zn (2.60 Å), 6.9 Sr–Pd (3.16 Å) and 6.9 Sr–Zn (3.40 to 3.49 Å) bonds per nm², for the two new faces together.", "Another cut of this face gives 0.89 J/m², as the mean of its two sides."]}, "run_times": {"this_property": ["The learned potential PET-OMat, first guess at the structure, which DFT may not use (5 atoms): 16 s on 4 vCPUs (Intel Xeon).", "The learned potential PET-OMat, screening and relaxations of candidate slabs, 3 runs (at most 112 atoms): from 29 s (1 face) to 97 s (13 faces) on 16 vCPUs, summing to 2.7 min.", "r²SCAN relaxation in a fixed cell, 5 runs (cell with vacuum, 4 steps): from 19 s (15 atoms, 63 k-points) to 87 s (15 atoms, 81 k-points) on 16 vCPUs, summing to 3.8 min.", "r²SCAN single point, 7 runs: from 21 s (15 atoms, 169 k-points, cell with vacuum) to 89 s (10 atoms, 1,020 k-points) on 16 vCPUs, summing to 7.2 min.", "r²SCAN single point, 2 runs (5 atoms): 76 s (1,700 k-points) and 2.5 min (1,950 k-points) on 4 vCPUs (Intel Xeon).", "Together these used 3.9 vCPU-hours.", "These runs were for 5 cuts of its faces together."]}}